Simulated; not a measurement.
{"formula": "Cu2MgSe2", "space_group": "R-3m", "property": "electric field gradients and quadrupole couplings", "method": {"name": "r²SCAN", "program": "dft", "known_error": "In our tests on 74 crystals, 83 quadrupole couplings of various elements lay typically 10% from the measured ones, and within 25% four times in five, though small ones can be far off."}, "notes": ["The gradients are for atoms at rest. Vzz is the tensor's principal value of largest size. A coupling is the size of eQVzz/h, for the isotope's tabulated quadrupole moment Q (Stone, IAEA, INDC(NDS)-0833, 2021).", "The remaining notes are on the crystal's structure and ground state.", "r²SCAN puts Cu's and Ag's filled d levels too high, so such a compound's gap is typically 0.6 to 1.1 eV too narrow, and can close."], "structure": {"cell": {"a": 3.939, "c": 20.081}, "sites": [["Cu", "6c", 0, 0, 0.135], ["Mg", "3a", 0, 0, 0], ["Se", "6c", 0, 0, 0.2557]], "relaxed_in": "r²SCAN", "starting_structure": "a calculated one from the Alexandria database"}, "values": {"sites": {"Cu": {"Vzz_1e21_V_per_m2": 0.64, "asymmetry": 0.0, "Vzz_axis": "along c (along its bonds to Mg and Se)", "isotope": "63Cu", "quadrupole_coupling_size_MHz": 3.39, "highest_NQR_line_MHz": 1.69}, "Mg": {"Vzz_1e21_V_per_m2": -0.94, "asymmetry": 0.0, "isotope": "25Mg", "quadrupole_coupling_size_MHz": 4.51, "highest_NQR_line_MHz": 1.35}, "Se": {"Vzz_1e21_V_per_m2": 4.91, "asymmetry": 0.0}}}, "ground_state": {"method": "r²SCAN", "program": "dft", "energy_above_hull_meV_per_atom": 71, "magnetic_order": "none"}, "notes_on_the_results": {"notes": ["By Löwdin's projections, Cu's d orbitals hold 9.86 electrons, and dxy + dx²−y² − (dxz + dyz)/2 − dz² is +0.05, with z along the axis of Vzz. These counts move charge from anions to cations, so they compare only between sites with like neighbours, and to about 0.03 electron. A positive imbalance makes Vzz more positive, but uneven p orbitals, which aren't counted, often outweigh it."]}, "run_times": {"this_property": ["r²SCAN single point with electric field gradients (5 atoms, 500 k-points): 8 s on 4 vCPUs (AMD EPYC).", "r²SCAN single point (5 atoms, 500 k-points): 10 s on 4 vCPUs (AMD EPYC).", "Together these used 72 vCPU-seconds."]}}